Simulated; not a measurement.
{"formula": "AuPaCl6", "space_group": "P-1", "property": "orbital make-up of the electronic states", "method": {"name": "r²SCAN+rVV10, with Löwdin's projections of the states", "program": "our DFT code", "known_error": "In our tests on 61 crystals, our DFT code and VASP agreed within 0.05 eV on a centre and 1 point on a share nine times in ten, but another choice of orbitals often changes a share by 10 to 60% of itself, and typically moves a centre by 0.1 eV, or by 0.3 for an early metal's d and 0.7 for a metal's p."}, "notes": ["Our DFT code projects the states on free atoms' orbitals, made orthogonal by Löwdin's method, and our own script averages over energy, so counts and shares are approximate.", "A shell's centre is the mean energy of the middle 80% of its filled states, over all its element's atoms, and its marks are the means around their 10% and 90% points. Its count includes its share of the bonds, so a formally empty shell has one too.", "Energies are from the valence-band top, and states are counted down to −12 eV, or −17 for Pa 6d and Cl 3p. A shell may have gaps between its marks, so its centre is a mean and needn't be a level. Weight in a distant band can pull a mark far out, and the centre too.", "In reality the 5f states of Pa are much changed by spin–orbit coupling and by correlation, which are left out, so their figures are only a rough guide.", "The shares of the highest filled and the lowest empty state are means over any states that are degenerate with them. Those within 0.3 eV can differ, since a flatter band nearby can outweigh that state.", "The rest of the states lies in shells that aren't named, such as most elements' outer s, or in no orbital, as between the atoms. Most metals' empty p shells aren't projected on, so their neighbours' counts and shares take in part of that weight.", "The d shell of Pa is wide enough to take in part of the neighbours' states, so its weight in the filled states can be too high.", "These states are calculated without spin–orbit coupling, which would split Au 5d.", "The remaining notes are on the crystal's structure and ground state.", "Few compounds of Pa have been made, so a missing competing phase is likelier than usual.", "Where empty 5f levels set the gap, that in r²SCAN+rVV10 can be far narrower than a hybrid functional's, and we haven't tested it against measurement.", "With spin–orbit coupling a gap in r²SCAN+rVV10 is usually too narrow, so it needn't be nearer the real one than the gap without."], "caution": "The crystal's structure or ground state is in some doubt; see the notes after the results.", "structure": {"cell": {"a": 6.275, "b": 6.549, "c": 6.328, "alpha": 69.75, "beta": 79.59, "gamma": 67.22}, "sites": [["Au", "1a", 0, 0, 0], ["Pa", "1e", 0.5, 0.5, 0], ["Cl", "2i", 0.1672, 0.4182, 0.2557], ["Cl", "2i", 0.2231, 0.8776, 0.7067], ["Cl", "2i", 0.5285, 0.7341, 0.2292]], "relaxed_in": "r²SCAN+rVV10", "starting_structure": "a calculated one from the Alexandria database"}, "values": {"filled_shells": {"Au 5d": {"electrons_per_atom": 9.6, "centre_eV": -1.6, "lower_mark_eV": -4.1, "upper_mark_eV": -0.4}, "Pa 6d": {"electrons_per_atom": 2.5, "centre_eV": null, "lower_mark_eV": null, "upper_mark_eV": -1.9}, "Pa 5f": {"electrons_per_atom": 1.6, "centre_eV": -1.67, "lower_mark_eV": -2.7, "upper_mark_eV": -0.8}, "Cl 3p": {"electrons_per_atom": 5.2, "centre_eV": -2.2, "lower_mark_eV": -3.8, "upper_mark_eV": -0.8}}, "shares_within_0.3_eV_of_the_valence_band_top_percent": {"Cl 3p": 40, "Au 5d": 39, "Pa 5f": 4, "the rest": 17}, "shares_within_0.3_eV_of_the_conduction_band_bottom_percent": {"Pa 5f": 95, "Cl 3p": 3, "the rest": 1}, "shares_of_the_highest_filled_state_percent": {"Cl 3p": 45, "Au 5d": 37, "Pa 6d": 1, "the rest": 17}, "shares_of_the_lowest_empty_state_percent": {"Pa 5f": 99, "the rest": 1}}, "ground_state": {"method": "r²SCAN+rVV10", "program": "our DFT code", "energy_above_hull_meV_per_atom": 24, "magnetic_order": "none"}, "notes_on_the_results": {"notes": ["Part of Pa 6d lies far down, among the s bands, which pull its lower mark down to −14.5 eV, and can pull its centre too, which comes out at −5.18 eV, so neither is given as a value.", "The remaining notes are on the crystal's structure and ground state.", "The crystal's relaxation moved far from the starting structure."]}, "run_times": {"this_property": ["Our DFT code, r²SCAN+rVV10 single point with density of states (8 atoms, 5×5×5 k-mesh, 10×10×10 k-mesh for the density of states): 35 s on 16 vCPUs (Intel Xeon)."]}}